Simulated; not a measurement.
{"formula": "NaCuTe", "space_group": "P4/nmm", "property": "band gap under pressure", "method": {"name": "r²SCAN, from cells of slightly less and more volume with the shape and atoms relaxed, at 0 K", "program": "dft", "known_error": "In our tests of r²SCAN on nine mostly stiff crystals without moments, the gap's dE/d ln V was on average 1.0 eV from the measured one and its dE/dP 7 meV per GPa, though a soft crystal's error per GPa can be many times that."}, "notes": ["The slopes leave out spin–orbit coupling, which can change them.", "The remaining notes are on the crystal's structure and ground state.", "A real form can lie above another if it is made at high pressure or temperature. DFT can also misrank two forms, as r²SCAN puts rutile above anatase, and hcp Co above bcc.", "r²SCAN puts Cu's and Ag's filled d levels too high, so such a compound's gap is typically 0.6 to 1.1 eV too narrow, and can close.", "With spin–orbit coupling a gap in r²SCAN is usually too narrow, so it needn't be nearer the real one than the gap without."], "caution": "Some of these results are doubtful; see the notes after them.", "structure": {"origin_choice": 2, "cell": {"a": 4.361, "c": 7.106}, "sites": [["Na", "2c", 0.25, 0.25, 0.3261], ["Cu", "2a", 0.75, 0.25, 0], ["Te", "2c", 0.25, 0.25, 0.7781]], "relaxed_in": "r²SCAN", "starting_structure": "a measured one from the Crystallography Open Database"}, "values": {"gap_slope_with_pressure_meV_per_GPa": 94.6, "gap_slope_with_log_volume_eV": -3.51, "least_direct_gap_slope_with_log_volume_eV": -3.51, "hydrostatic_bulk_modulus_GPa": 37.1}, "ground_state": {"method": "r²SCAN", "program": "dft", "energy_above_hull_meV_per_atom": 34, "band_gap_eV": 1.23, "band_gap_with_spin_orbit_eV": 1.07, "magnetic_order": "none"}, "notes_on_the_results": {"notes": ["With 2% less and more volume (steps of 0.02 in ln V), and the shape and atoms relaxed, the pressure changes by +0.78 and −0.70 GPa, which is a bulk modulus of 37.1 GPa. Each 1% of volume changes a by 0.29% and c by 0.42%.", "The r²SCAN gap changes by +72 meV when squeezed and by −69 meV when stretched, so dE/d ln V is −3.51 eV and dE/dP is 94.6 meV per GPa.", "The gap stays direct, so the least direct gap has nearly the same slope.", "Its elastic constants didn't settle whether the structure is mechanically stable, and these results are for it with its symmetry kept.", "The remaining notes are on the crystal's structure and ground state.", "Another structure of this formula, one built by analogy with a form of KCuTe, in space group P6_3/mmc, lies 16 meV per atom below the crystal."]}, "run_times": {"this_property": ["r²SCAN relaxation in a fixed cell, 5 runs (6 atoms, 294 k-points): from 11 s (1 step) to 19 s (3 steps) on 4 vCPUs (AMD EPYC), summing to 76 s.", "r²SCAN single point with band energies, 3 runs (6 atoms, 64 k-points, bands at 24 k-points): 8 s each on 4 vCPUs (AMD EPYC), summing to 24 s.", "Together these used 6.7 vCPU-minutes."]}}